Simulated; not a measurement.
{"formula": "K6MnSe4", "space_group": "P6_3mc", "property": "lattice thermal conductivity", "of": {"temperature_K": 300}, "method": {"name": "the phonons' Boltzmann equation with three-phonon, four-phonon and isotope scattering but none by spins, and wave-like tunnelling between branches, on forces from r²SCAN+rVV10", "program": "The DFT code, phono3py 4.13 and FourPhonon 1.3, with our own scripts for the force constants", "known_error": "In our test of r²SCAN near 300 K on 44 crystals that are bonded in three dimensions, it lay typically 13% above single crystals' measured values and 50% above polycrystals', and one in ten was off by a factor of 2. None of those was a metal or a magnet, or held hydrogen."}, "notes": ["The conductivity is a mean over directions, for the perfect lattice as it is at 0 K, whether or not that survives to this temperature.", "The force constants were fitted to the forces in 64 randomly displaced supercells, with Born charges found by perturbation theory with PBEsol+U, on the crystal as relaxed in that, with a U of 3.9 eV on Mn.", "The forces are those of the antiferromagnetic state that was calculated, at 0 K. Heat that the spins carry is left out, and so is their scattering of phonons. That scattering would lower the lattice's part, above all where the spins are disordered. In our test at 300 K, MnF₂, MnO and MnTe, and NiO and Fe₂O₃ with a U, came out at 0.7 to 1.4 times their measured conductivities, but Cr₂O₃ at 3.4 times.", "The strongest bonds set the cubic forces' share, which says little of a loosely held atom.", "The carriers' medians are weighted by the heat that each mode carries, and that of the free path needn't be the product of the other two. These medians follow whichever modes still carry the heat, so more scattering can raise them.", "Branches are counted from the lowest at each wavevector.", "The phonons' mesh has 343 wavevectors, and a listed mode's share of the heat is that of all its equivalent wavevectors together. The modes nearest Γ also stand for the longer waves that the mesh misses, so their shares, and those of the lowest frequencies, depend on the mesh.", "Tunnelling between branches is in the conductivity, and is left out of the shares of the heat and of the medians.", "An element's sites are numbered in the order in which the structure lists them.", "The heat capacity and the diffusivity too are the vibrations' alone.", "Wavevectors q are in the reciprocal axes of the conventional cell.", "The remaining notes are on the crystal's structure and ground state.", "Without a U, the gap in r²SCAN+rVV10 of a compound with moments on an open d shell can be several times too narrow.", "r²SCAN+rVV10 can choose the wrong magnetic order, or give one to a crystal that really has none."], "values": {"conductivity_W_per_m_K": 0.98, "conductivity_by_axis_W_per_m_K": {"a": 0.96, "b": 0.96, "c": 1.0}, "isotopically_pure_conductivity_W_per_m_K": 0.99, "conductivity_in_100_nm_grains_W_per_m_K": 0.79, "conductivity_by_axis_within_one_100_nm_grain_W_per_m_K": {"a": 0.77, "b": 0.77, "c": 0.84}, "frequency_below_which_heat_is_carried_in_100_nm_grains_cm-1": {"50%": 37, "90%": 97}, "percent_of_heat_by_the_lowest_three_branches_in_100_nm_grains": 59, "lattice_thermal_diffusivity_mm2_per_s": 0.79, "isochoric_heat_capacity_MJ_per_m3_K": 1.25, "heat_carriers": {"median_free_path_nm": 17, "median_speed_km_per_s": 1.7, "median_lifetime_ps": 10.0, "percent_of_heat_capacity_that_carries_half_the_heat": 0.83}, "frequency_below_which_heat_is_carried_cm-1": {"50%": 28, "90%": 86}, "percent_of_heat_by_frequency_cm-1": {"0 to 20": 26, "20 to 40": 40, "40 to 60": 15, "60 to 80": 8, "80 to 100": 5, "100 to 120": 3, "over 120": 4}, "percent_of_heat_by_branch": {"1": 24, "2": 20, "3": 25, "4": 3, "5": 3, "6": 3, "7 to 66": 23}, "modes_that_carry_the_most_heat": [{"branch": 3, "at": "q = (1/7, 0, 0)", "equivalent_wavevectors": 6, "frequency_cm-1": 20, "speed_km_per_s": 3.7, "lifetime_ps": 24, "percent_of_heat": 7.0}, {"branch": 3, "at": "q = (1/7, 0, 1/7)", "equivalent_wavevectors": 12, "frequency_cm-1": 28, "speed_km_per_s": 3.2, "lifetime_ps": 14, "percent_of_heat": 6.0}, {"branch": 1, "at": "q = (1/7, 0, 1/7)", "equivalent_wavevectors": 12, "frequency_cm-1": 15, "speed_km_per_s": 1.8, "lifetime_ps": 39, "percent_of_heat": 5.0}, {"branch": 1, "at": "q = (1/7, 0, 0)", "equivalent_wavevectors": 6, "frequency_cm-1": 11, "speed_km_per_s": 2.0, "lifetime_ps": 58, "percent_of_heat": 4.8}, {"branch": 2, "at": "q = (1/7, 0, 1/7)", "equivalent_wavevectors": 12, "frequency_cm-1": 16, "speed_km_per_s": 1.9, "lifetime_ps": 22, "percent_of_heat": 3.3}, {"branch": 2, "at": "q = (1/7, 0, 0)", "equivalent_wavevectors": 6, "frequency_cm-1": 11, "speed_km_per_s": 1.9, "lifetime_ps": 40, "percent_of_heat": 3.2}, {"branch": 3, "at": "q = (0, 0, 1/7)", "equivalent_wavevectors": 2, "frequency_cm-1": 19, "speed_km_per_s": 3.1, "lifetime_ps": 29, "percent_of_heat": 2.6}, {"branch": 3, "at": "q = (1/7, 1/7, 1/7)", "equivalent_wavevectors": 12, "frequency_cm-1": 38, "speed_km_per_s": 2.8, "lifetime_ps": 8.2, "percent_of_heat": 2.0}], "heat_capacity_weighted_anharmonic_linewidth_percent_of_frequency": 2.5, "cubic_forces_at_classical_thermal_displacements_percent_of_harmonic": 26, "four_phonon_percent_of_heat_carrying_phonons_scattering": 9, "tunnelling_percent_of_conductivity": 19}, "structure": {"cell": {"a": 10.207, "c": 7.835}, "sites": [["K", "6c", 0.1472, 0.8528, 0], ["K", "6c", 0.4732, 0.5268, 0.3186], ["Mn", "2b", "1/3", "2/3", 0.7016], ["Se", "2b", "1/3", "2/3", 0.0299], ["Se", "6c", 0.1948, 0.8052, 0.601]], "relaxed_in": "r²SCAN+rVV10", "starting_structure": "a measured one from the Crystallography Open Database"}, "ground_state": {"method": "r²SCAN+rVV10", "program": "dft", "energy_above_hull_meV_per_atom": 0, "magnetic_order": "antiferromagnetic"}, "notes_on_the_results": {"notes": ["The conductivity would be 9% higher without four-phonon scattering, and unchanged in the relaxation-time approximation.", "Our own correction for the longest sound waves, which phono3py's mesh samples poorly, gives 12% of the conductivity.", "The grains' walls are taken to scatter every phonon. The conductivity in grains includes 0.19 W/(m K) of tunnelling, which was calculated again with the walls' scattering added to the modes' widths. The values by axis within one grain include tunnelling.", "Tunnelling isn't calculated again for the mean values without four-phonon scattering and with one isotope of each element, but is held at 0.19 W/(m K).", "By the fitted force constants, the lowest optical mode at Γ is 52 cm⁻¹, moving the atoms mostly perpendicular to c, with 53% of its kinetic energy on Se (43% on Se1 and 10% on Se2) and 45% on K (31% on K1 and 14% on K2); and the lowest mode of the waves that double the cell, at M, is 29 cm⁻¹, moving the atoms mostly perpendicular to c, with 54% of its kinetic energy on Se (38% on Se2 and 17% on Se1), 35% on K (18% on K1 and 17% on K2) and 11% on Mn. Under 40 cm⁻¹ the fit can be off by tens of cm⁻¹, and can hide a weak instability. A mode can be low because its atoms are heavy, so these shares needn't show which atom is held most loosely.", "A separate calculation of its harmonic spectrum, by frozen waves, found no imaginary mode at its own wavevectors.", "The remaining notes are on the crystal's structure and ground state.", "The spins lie 7.1 Å or more apart and hardly couple, so they would be paramagnetic at all but the lowest temperatures."]}, "run_times": {"this_property": ["Drawing of randomly displaced supercells: 2 s on 4 vCPUs (AMD EPYC).", "r²SCAN+rVV10 single point, 68 runs (spin-polarised): from 26 s (88 atoms, 2 k-points) to 4.0 min (110 atoms, 12 k-points) on 16 vCPUs (AMD EPYC), summing to 69 min.", "PBEsol+U single point (22 atoms, 3×3×3 k-mesh, spin-polarised): 45 s on 4 vCPUs (AMD EPYC).", "PBEsol+U single point (22 atoms, 80 k-points, spin-polarised): 22 s on 16 vCPUs (AMD EPYC).", "PBEsol+U relaxation (22 atoms, 3×3×3 k-mesh, spin-polarised, 4 steps): 20 s on 16 vCPUs (AMD EPYC).", "PBEsol+U single point with band energies, 2 runs (22 atoms, 80 k-points, spin-polarised): 33 s (bands at 16 k-points) and 39 s (bands at 28 k-points) on 16 vCPUs (AMD EPYC).", "PBEsol+U DFPT permittivity and Born charges with their ground state (22 atoms, 36 k-points, further k-points of its own for the field's response, spin-polarised): 1.8 min on 16 vCPUs (AMD EPYC).", "phono3py and FourPhonon, phonon Boltzmann transport with three-phonon scattering and randomly sampled four-phonon processes, after a fit of force constants to given forces (22 atoms, 343 three-phonon q-points): 2.6 min on 16 vCPUs (AMD EPYC).", "Together these used 20 vCPU-hours."]}}